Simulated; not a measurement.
{"formula": "Mo2C", "space_group": "P-31m", "property": "dilute substitutional solute", "of": {"solute": "Si"}, "method": {"name": "r²SCAN supercell, relaxed in a fixed cell and corrected for its strain", "program": "dft", "known_error": "In pure non-magnetic metals, plain r²SCAN missed 22 measured heats of solution by 0.13 eV on average and up to 0.5, 32 changes of volume by 0.6 Å³ and up to 3.8, with transition metals' the worst, and 18 bindings with a vacancy by 0.07 eV and up to 0.2, and all three heats at saturation were 0.3 to 0.7 eV too high; no compound was checked."}, "notes": ["One atom of Si took the place of one of Mo or C in a supercell of 72 atoms that repeats every 9.5 Å, and the atoms were relaxed in the fixed cell. Each of three unlike sites was calculated.", "An element's sites are numbered in the order in which the structure lists them."], "caution": "Some of these results are doubtful; see the notes after them.", "values": {"replaces": "Mo", "heat_of_solution_from_its_element_eV": 1.7, "chemical_potential_of_the_replaced_atom_for_that_heat_from_its_element_eV": -0.02, "heat_of_solution_at_saturation_eV": 2.95, "change_of_volume_Å3_per_solute_atom": -3.1}, "structure": {"cell": {"a": 5.214, "c": 4.756}, "sites": [["Mo", "6k", 0.3333, 0, 0.2485], ["C", "1a", 0, 0, 0], ["C", "2d", "1/3", "2/3", 0.5]], "relaxed_in": "r²SCAN", "starting_structure": "a calculated one from the Open Quantum Materials Database"}, "ground_state": {"method": "r²SCAN", "program": "dft", "energy_above_hull_meV_per_atom": 19, "magnetic_order": "none"}, "notes_on_the_results": {"notes": ["Its heat of solution on Mo is 1.70 eV, counted from Si (space group Fd-3m). That is for the growth of the host that favours the solute most, with a chemical potential, counted from the element at 0 K, of −0.02 eV for Mo, in equilibrium with solid MoC from the Materials Project. The heat would be 2.27 eV on C1 and 2.55 eV on C2, in the growth that favours each. So those differences needn't be site preferences. The Si prefers the site of Mo to that of C1 by 0.61 eV where the host is grown poorest in Mo, and the site of Mo to that of C1 by 0.55 eV where it is poorest in C. At saturation the heat on Mo is 2.95 eV, with chemical potentials, counted from the elements at 0 K, of −1.25 eV for Si and −0.02 eV for Mo, in equilibrium with solid MoC from the Materials Project and solid Mo₃Si from the Materials Project. The higher the heat at saturation, the less dissolves.", "With the Si on Mo, relaxing moves the nearest atoms: 3 C by 0.15 Å inwards. The Si ends 0.33 Å off the site, and as nearest neighbours has 3 C at 2.02 to 2.06 Å. By the cell's stress and the host's bulk modulus, each atom of Si would shrink the crystal by 3.1 Å³, or 25% of a mean atom's volume. This state has no moments, and no run started with one on the solute.", "On C1 the Si would change the volume by +10.6 Å³, ends 0.76 Å off the site, and has 6 Mo at 2.28 to 2.58 Å. On C2 it would change the volume by +11.7 Å³, and has 6 Mo at 2.31 Å.", "No site between the atoms was calculated. Each cell was relaxed again after the Si had been pushed 0.3 Å off its place, so that no symmetry could hold it. That lowered the cell's energy by 0.89 eV for the lone Si on C1, and the results above are for that form. A lower form may still have been missed. Zero-point motion and the entropy of vibrations are left out.", "The remaining notes are on the crystal's structure and ground state.", "The crystal lies 19 meV per atom above another structure of this formula, one from the Materials Project in space group Pbcn."]}, "run_times": {"this_property": ["Choice of a supercell: 2 s on 16 vCPUs (AMD EPYC).", "r²SCAN single point, 2 runs (9 atoms, 1,536 k-points): 3 s each on one H100 GPU.", "r²SCAN single point, 9 runs: from 9 s (9 atoms, 1,536 k-points) to 6.6 min (72 atoms, 192 k-points) on 16 vCPUs, summing to 23 min.", "r²SCAN relaxation in a fixed cell, 10 runs (72 atoms, 3×3×3 k-mesh): from 37 s (5 steps) to 2.9 min (8 steps) on 16 vCPUs (AMD EPYC), summing to 18 min.", "Together these used 11 vCPU-hours and 5 s of an H100.", "Its runs, timed or not, include those on the perfect crystal, but not any shared ones behind its elements' energies and its competing phases."]}}